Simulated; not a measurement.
{"formula": "BaTi5O11", "space_group": "P2_1/c", "property": "relaxed structure and formation energy", "method": {"name": "r²SCAN", "program": "dft", "known_error": "On oxides and halides in our tests, it missed measured formation enthalpies by 0.07 eV per atom and volumes by 1% on average. Its competing phases and elements may have used one too. Put on one zero, their energies agreed within 0.13 meV per atom in nine of ten, but about one magnetic run in fifty ended in another state."}, "notes": ["A learned potential took the relaxation's first steps, and DFT finished it. No distortion of lower symmetry was looked for, except any that an order of spins or orbitals brings, so the crystal may be unstable against one.", "The hull is built from a list of measured and predicted phases of these elements, in the same method. Most of those were relaxed by a learned potential and then loosely by DFT, which in a few left the potential's cell as it was.", "In our tests the cohesive energies of 22 transition metals missed by 0.4 eV per atom on average, and a compound carries its elements' errors in proportion.", "A label such as Ti1 counts that element's sites, in the structure's order.", "The formation energy is relative to bcc Ba, ω-Ti (lower in r²SCAN than its usual form) and O₂ molecules.", "Our list of phases has no other structure of this formula, so none was compared.", "In a wide-gap oxide of Ti, V, Nb, Ta, Mo or W, the gap in r²SCAN is typically 0 to 15% below the measured edge of absorption, by our tests."], "structure": {"cell": {"a": 7.545, "b": 14.091, "c": 9.939, "beta": 130.28}, "sites": [["Ba", "4e", 0.0344, 0.0823, 0.2346], ["Ti", "4e", 0.0239, 0.661, 0.6559], ["Ti", "4e", 0.2395, 0.1758, 0.6894], ["Ti", "4e", 0.295, 0.6611, 0.0512], ["Ti", "4e", 0.4764, 0.5095, 0.7314], ["Ti", "4e", 0.4906, 0.1743, 0.07], ["O", "4e", 0.0195, 0.6037, 0.84], ["O", "4e", 0.0123, 0.7477, 0.0063], ["O", "4e", 0.2114, 0.5716, 0.6713], ["O", "4e", 0.2346, 0.2394, 0.8709], ["O", "4e", 0.2474, 0.0871, 0.0254], ["O", "4e", 0.2666, 0.7412, 0.8749], ["O", "4e", 0.2809, 0.0833, 0.5835], ["O", "4e", 0.2991, 0.5909, 0.2281], ["O", "4e", 0.4799, 0.2412, 0.2428], ["O", "4e", 0.4988, 0.0979, 0.9119], ["O", "4e", 0.5063, 0.5745, 0.1065]], "relaxed_in": "r²SCAN", "before_relaxation": {"source": "a measured one from the Crystallography Open Database", "space_group": "P2_1/c", "cell": {"a": 7.52, "b": 14.02, "c": 9.933, "beta": 130.18}, "sites": [["Ba", "4e", 0.0321, 0.0826, 0.2329], ["Ti", "4e", 0.0246, 0.6621, 0.6569], ["Ti", "4e", 0.238, 0.1732, 0.6899], ["Ti", "4e", 0.2952, 0.6615, 0.0509], ["Ti", "4e", 0.4775, 0.5087, 0.7308], ["Ti", "4e", 0.4879, 0.1755, 0.0722], ["O", "4e", 0.008, 0.6048, 0.8369], ["O", "4e", 0.0165, 0.7495, 0.0032], ["O", "4e", 0.2071, 0.5734, 0.6672], ["O", "4e", 0.2311, 0.2406, 0.872], ["O", "4e", 0.2501, 0.0863, 0.0269], ["O", "4e", 0.2636, 0.7419, 0.8723], ["O", "4e", 0.2767, 0.0854, 0.5824], ["O", "4e", 0.2968, 0.5913, 0.2313], ["O", "4e", 0.4791, 0.2406, 0.2462], ["O", "4e", 0.4925, 0.0975, 0.9101], ["O", "4e", 0.4975, 0.5753, 0.1025]]}}, "values": {"formation_energy_eV_per_atom": -3.369, "energy_above_hull_meV_per_atom": 1, "cohesive_energy_eV_per_atom": 6.71, "band_gap_eV": 3.14, "gap_is_direct": true, "least_direct_gap_eV": 3.14, "density_g_per_cm3": 4.55, "volume_Å3_per_atom": 11.86, "magnetic_order": "none", "dimensions_of_bonding": 3, "is_polar": false, "nearest_neighbours_Å": {"Ti–O": 1.79, "Ba–O": 2.67}, "neighbours": {"Ba": "11 O at 2.67 to 3.24 Å [1 more O at 3.35 Å]", "Ti1, Ti2, Ti3 and Ti4": "6 O at 1.79 to 2.24 Å [TiO₆ octahedron, uneven bonds, angles 77 to 103°]", "Ti5": "6 O at 1.88 to 2.01 Å [TiO₆ octahedron, angles 82 to 98°]", "O1, O4, O6 and O8": "3 Ti at 1.88 to 2.10 Å and 1 Ba at 2.77 to 3.05 Å", "O2": "3 Ti (1 at 1.91, 1 at 1.92 and 1 at 2.24 Å, the nearest two 131° apart) and 1 Ba at 3.24 Å", "O3": "2 Ti at 1.82 and 1.89 Å (162° apart) and 2 Ba at 2.82 and 3.17 Å", "O5 and O10": "3 Ti at 1.94 to 2.11 Å and 1 Ba at 3.13 to 3.15 Å", "O7 and O11": "2 Ti at 1.79 to 1.93 Å (104 to 105° apart) and 1 Ba at 2.67 to 2.73 Å", "O9": "3 Ti (1 at 1.92, 1 at 1.96 and 1 at 2.01 Å)"}, "shortest_distances_of_other_pairs_Å": {"Ti–Ti": 2.92, "Ba–Ti": 3.51}, "lowest_mixture_of_other_formulas": [{"formula": "Ba2Ti9O20", "space_group": "P-1", "share_of_atoms": 0.912, "formation_energy_eV_per_atom": -3.375, "structure_is_from": "the Materials Project"}, {"formula": "TiO2", "space_group": "I4_1/amd", "share_of_atoms": 0.088, "formation_energy_eV_per_atom": -3.326, "structure_is_from": "the Materials Project"}], "energy_above_that_mixture_meV_per_atom": 1}, "measured": ["Measured at an unlisted temperature: a = 7.520 Å, b = 14.020 Å, c = 9.933 Å and β = 130.18° (Tillmanns, Acta Crystallographica B 25, 1444, 1969; COD 2107200). The relaxed volume is 0.8% larger. In the measured cell, the relaxed fractional coordinates put every atom within 0.08 Å of its measured place.", "Measured: density 4.58 g/cm³ (monoclinic, calculated from crystal data).", "Measured: density 4.58 g/cm³ (monoclinic, X-ray density, X-ray diffraction).", "Measured: volume 11.77 Å³/atom (diffraction)."], "notes_on_the_results": {"notes": ["Through its 11 O, Ba shares faces with 3 Ti, edges with 1 Ba and 5 Ti, and corners with 10 Ti. Through its 6 O, each Ti shares a face with 0 to 1 Ba, edges with 0 to 2 Ba and 3 to 4 Ti, and corners with 0 to 3 Ba and 3 to 5 Ti (Ti–O–Ti 124 to 174°).", "The TiO₂ in the mixture lies 14 meV per atom below its usual form, which is in space group P4_2/mnm (COD 9001681).", "The relaxed crystal is itself among the listed phases, one from the Materials Project, and the Materials Project or the COD lists a sample in its space group.", "No moments survive from a start with parallel spins.", "The band gap is direct, at the zone-boundary point k = (0.5, 0, 0). Here k is in the reciprocal axes of the conventional cell."]}, "run_times": {"relaxation_and_ground_state": ["The learned potential PET-MAD, first guess at the structure, which DFT may not use (68 atoms): 26 s on 4 vCPUs (AMD EPYC).", "r²SCAN single point, 2 runs (68 atoms): 27 s (12 k-points, spin-polarised) and 34 s (48 k-points) on 16 vCPUs (AMD EPYC).", "r²SCAN relaxation (68 atoms, 12 k-points, 7 steps): 28 s on 16 vCPUs (AMD EPYC).", "r²SCAN single point with band energies, 2 runs (68 atoms, 12 k-points): 14 s (bands at 5 k-points) and 48 s (bands at 46 k-points) on 16 vCPUs (AMD EPYC).", "Together these used 42 vCPU-minutes."]}}